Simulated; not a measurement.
{"formula": "AlF3", "space_group": "P4/nmm", "property": "spin–orbit splittings at the band edges", "method": {"name": "r²SCAN with spin–orbit coupling", "program": "dft", "known_error": "In our tests on 11 semiconductors with no atom heavier than tellurium, r²SCAN's split-off energies were typically 5% under the measured ones (in Carrier and Wei, arXiv:cond-mat/0403409), while its gaps are usually too narrow, and its spin splittings have had only one test against measurement (Sakano et al., arXiv:1205.3005)."}, "notes": ["The bands, and so the gap, were made self-consistent with spin–orbit coupling, with no atom moved.", "The crystal has an inversion, which with time reversal keeps every level twofold, so no band's spins are split.", "The remaining notes are on the crystal's structure and ground state.", "A real form can lie above another if it is made at high pressure or temperature. DFT can also misrank two forms, as r²SCAN puts rutile above anatase, and hcp Co above bcc.", "The gap of a halide in r²SCAN is typically 25 to 35% too narrow, by our tests."], "values": {"r²SCAN_gap_without_the_coupling_eV": 8.61, "r²SCAN_gap_with_the_coupling_eV": 8.61, "valence_top_at": "Γ", "conduction_bottom_at": "Γ", "valence_spin_splitting_meV": 0, "valence_spin_splitting_coefficient_α_eV_Å": 0, "conduction_spin_splitting_meV": 0, "conduction_spin_splitting_coefficient_α_eV_Å": 0}, "measured": ["Measured on AlF3 (R-3c): band gap 11.0 eV (approximate value)."], "structure": {"origin_choice": 2, "cell": {"a": 10.2, "c": 7.188}, "sites": [["Al", "2c", 0.25, 0.25, 0.0907], ["Al", "2c", 0.25, 0.25, 0.5876], ["Al", "4d", 0, 0, 0], ["Al", "8i", 0.25, 0.5864, 0.6715], ["F", "2c", 0.25, 0.25, 0.3378], ["F", "2c", 0.25, 0.25, 0.8412], ["F", "4f", 0.75, 0.25, 0.2448], ["F", "8h", 0.1267, 0.8733, 0.5], ["F", "8i", 0.25, 0.0764, 0.5887], ["F", "8j", 0.1212, 0.1212, 0.0909], ["F", "16k", 0.0516, 0.6225, 0.1629]], "relaxed_in": "r²SCAN", "starting_structure": "a measured one from the Crystallography Open Database"}, "ground_state": {"method": "r²SCAN", "program": "dft", "energy_above_hull_meV_per_atom": 23, "magnetic_order": "none"}, "notes_on_the_results": {"notes": ["Without the coupling, neither edge is a threefold level that lies clear of the other bands, so no split-off energy is given.", "The remaining notes are on the crystal's structure and ground state.", "The crystal lies 23 meV per atom above another structure of this formula, a measured one (COD 1000467) in space group R-3c."]}, "run_times": {"this_property": ["r²SCAN+SOC single point with band energies (64 atoms, 16 k-points, with a search for the band edges over many further k-points): 50 s on 16 vCPUs (AMD EPYC)."]}}